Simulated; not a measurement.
{"formula": "Pb2CdTeO6", "space_group": "C2/c", "property": "vacancy", "of": {"defect": "Cd vacancy", "charge": 0}, "method": {"name": "r²SCAN supercell, relaxed in a fixed cell", "program": "dft", "known_error": "In 25 pure metals the vacancy's energy was 0.3 eV from the measured one on average and up to 1.1 eV off, and five vacancies other than O's in compounds with a gap were 0.2 to 1.1 eV too low; no alloy or metallic compound was checked, and of magnetic compounds only two oxides, whose O vacancies were 0.3 and 0.9 eV too high."}, "notes": ["It is in a supercell of 60 atoms that repeats every 10.0 Å.", "In the compound the chemical potential of Cd is at most its element's, and wherever it is lower, the vacancy costs less by as much.", "Only the neutral defect was calculated, though in a crystal with a gap a charged one may cost less.", "The values leave out spin–orbit coupling.", "The remaining notes are on the crystal's structure and ground state.", "The gap of an oxide of Zn, Cd, In or tetravalent Sn in r²SCAN is often half the real one."], "caution": "Some of these results are doubtful; see the notes after them.", "structure": {"cell": {"a": 10.112, "b": 5.728, "c": 10.21, "beta": 107.28}, "sites": [["Pb", "8f", 0.1294, 0.2304, 0.6219], ["Cd", "4e", 0, 0.2552, 0.25], ["Te", "4c", 0.25, 0.25, 0], ["O", "8f", 0.0992, 0.1992, 0.0785], ["O", "8f", 0.1553, 0.05, 0.8493], ["O", "8f", 0.1642, 0.4733, 0.3998]], "relaxed_in": "r²SCAN", "starting_structure": "a calculated one from the Open Quantum Materials Database"}, "values": {"formation_energy_with_its_atom_put_in_its_element_eV": 4.46, "the_same_with_no_atom_moved_eV": 5.57, "element_as": "hcp Cd (space group P6_3/mmc)", "change_of_net_moment_muB": 0.0}, "ground_state": {"method": "r²SCAN", "program": "dft", "energy_above_hull_meV_per_atom": 5, "magnetic_order": "none"}, "notes_on_the_results": {"notes": ["Relaxing moves the nearest atoms: 6 O by 0.09 Å outwards on average.", "The crystal's gap in r²SCAN is 2.47 eV, and the vacancy leaves 2.0 empty states about 0.1 eV above the valence band.", "Many real oxides, nitrides and halides trap a hole on one or two anions beside a cation's vacancy, and a functional without exact exchange tends to spread it. So such a vacancy's empty levels may lie much deeper in the gap, and nothing here shows that it is a shallow acceptor.", "One Pb lies 6.7 Å away, about as far as the supercell reaches, yet its bond to one O, which is 4.9 Å from the defect, goes from 2.79 to 2.68 Å. So the distortion may be that of the defect and its copies together, and a lone one's may differ. A learned potential (PET-OMat) gave DFT its first guess, and found no other low minimum by pushing the atoms around this vacancy. Four further starting structures for DFT had a new bond between two of the vacancy's anions. Those gave no clearly lower form. Also relaxed: the same site from a starting structure with bonded anions, 0.68 eV higher (its largest move is O's 1.63 Å, its shortest new contact is O–O at 1.44 Å and its highest filled level lies about 0.4 eV above the valence band); the same site from a starting structure with bonded anions, 1.02 eV higher (its largest move is O's 1.77 Å, its shortest new contact is O–O at 1.44 Å and its highest filled level lies about 0.6 eV above the valence band)."]}, "run_times": {"this_property": ["The learned potential PET-OMat, relaxations of a supercell with a vacancy (59 atoms, 1 defect position): 47 s on 16 vCPUs (AMD EPYC).", "r²SCAN relaxation in a fixed cell, 6 runs (8 k-points): from 15 s (59 atoms, 7 steps) to 48 s (59 atoms, 12 steps) on 16 vCPUs (AMD EPYC), summing to 3.3 min.", "r²SCAN single point, 11 runs (59 atoms): from 26 s (3×3×3 k-mesh) to 65 s (8 k-points, spin-polarised) on 16 vCPUs (AMD EPYC), summing to 6.7 min.", "r²SCAN single point, 2 runs: 18 s (20 atoms, 81 k-points) and 38 s (59 atoms, 8 k-points) on 4 vCPUs (AMD EPYC).", "Together these used 2.9 vCPU-hours.", "Its runs, timed or not, include those on the perfect crystal, but not any shared ones behind its element's energy."]}}